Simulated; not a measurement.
{"title": "Co-reactant's ligand exchange, on α-cristobalite SiO₂(101) with 4.9 single silanols per nm²: first Zr(NEtMe)₄ binds at O–H and loses NEtMe as HNEtMe; then H₂O replaces the grafted group's NEtMe with OH, releasing HNEtMe; and in this step H₂O replaces the grafted group's NEtMe with OH, releasing HNEtMe", "sort": "co-reactant's ligand exchange", "process": "Steps of this sort occur in a co-reactant's half-cycle of atomic layer deposition. These molecules and this surface are one of many combinations that were calculated for comparison, and need not be a working process.", "equation": "O–Zr(NEtMe)₂(OH)* + H₂O → O–Zr(NEtMe)(OH)₂* + HNEtMe", "notation": "A star marks what is bound to the surface. The atoms before a grafted atom count the surface's hydrogens that its ligands have taken, and it may be bonded to more. NEtMe is ethylmethylamido.", "surface": "α-cristobalite SiO₂(101) with 4.9 single silanols per nm², carrying the product of O–H* + Zr(NEtMe)₄ → O–Zr(NEtMe)₃* + HNEtMe, and then of O–Zr(NEtMe)₃* + H₂O → O–Zr(NEtMe)₂(OH)* + HNEtMe. Its Zr atom is bonded to one O and one OH of the face's own", "molecules": ["Zr(NEtMe)₄, tetrakis(ethylmethylamido)zirconium (TEMAZ)", "H₂O, water", "HNEtMe, ethylmethylamine"], "series": [{"series": "on α-cristobalite SiO₂(101) with 4.9 single silanols per nm²: first M(NEtMe)₄ binds at O–H and loses NEtMe as HNEtMe; then H₂O replaces the grafted group's NEtMe with OH, releasing HNEtMe; and in this step H₂O replaces the grafted group's NEtMe with OH, releasing HNEtMe", "what_changes": "the central atom M", "here": "Zr"}, {"series": "on α-cristobalite SiO₂(101) with 4.9 single silanols per nm²: first ZrL₄ binds at O–H and loses L as HL; then H₂O replaces the grafted group's L with OH, releasing HL; and in this step H₂O replaces the grafted group's L with OH, releasing HL", "what_changes": "the ligand L", "here": "NEtMe"}, {"series": "on α-cristobalite SiO₂(101) with 4.9 single silanols per nm²: H₂O replaces one NEtMe of grafted Zr(NEtMe)₄ after another", "what_changes": "the number of ligands already replaced", "here": 1}], "method": {"slab": "The slab was cut from the bulk crystal, with two sheets of tetrahedra. Its lowest layers are held at the bulk's places, and their cut bonds are capped with H. Its top was annealed with the learned potential PET-MAD-S 1.6, and r²SCAN+rVV10 then chose among several forms. The cell has r²SCAN+rVV10's own lattice constants. For this record DFT relaxed all but the 40 held atoms of the slab's 138 (ZrSi₃₂C₆H₃₂N₂O₆₅), in a periodic cell of 12.86 by 12.86 Å at 99° (1.63 nm²) that is 27.5 Å high. Any DFT that went into making the slab beforehand, as for its lattice constants, was done in our DFT code, another plane-wave PAW code.", "dft": "Plane-wave PAW DFT in VASP 6.6.1, with a cutoff of 500 eV, the Γ point alone, Gaussian smearing of 0.01 eV and a dipole correction. Each gas is one molecule in a box, at the same cutoff. The PAW datasets are VASP's C_GW_new, H_GW, N_GW_new, O_GW_new, Si and Zr_sv_GW, whose projectors are applied in real space on slabs. Structures were converged on r²SCAN+rVV10's own forces, to 0.03 eV/Å unless a doubt says otherwise, by our optimiser, in which a learned potential only chooses the next point. Each energy is then a single point from a fresh start, with its total moment held at a whole number. Where a closed shell on a slab had orbitals that polarise easily, or a narrow gap, a start with opposed moments was tried too, and a triplet if that won, if the gap was narrow or, in r²SCAN+rVV10, if one atom had filled and empty levels close together. A molecule with a small gap was tried at other total moments. Other methods began from r²SCAN+rVV10's moments, and on a slab kept an open shell's total. The lowest state is given, and that search can miss a lower one. The values in HSE06-D3(BJ), rev-vdW-DF2 and RPBE are such single points on r²SCAN+rVV10's structures, and not those methods' own minima or saddles. RPBE has no dispersion term, so can put a state that dispersion binds, as it does a large adsorbed molecule, far too high. Short launches in RPBE start each run, seed its spins, and print the charges of r²SCAN+rVV10's orbitals, which they then hold still. Their energies and forces, of which VASP can warn, aren't used.", "search": "Paths were searched with the potential PET-MAD (PET-MAD-S 1.6, learned from r²SCAN without spin), with D3(BJ) added. From 5 choices of reacting atoms it relaxed 224 poses with the bonds half made, tried to climb from 32 of them to saddles, and drove the bonds from 20 other starts, and found 35 paths, repeats included. The choices were of these sorts: at the grafted Zr, with the molecule's hydrogen going straight to the NEtMe; at the grafted Zr, with the molecule's proton passed on by an OH bonded to one Si; at the grafted Zr, with the molecule's proton passed on by an OH bonded to one Si and one Zr. A second learned potential made 158 further searches for saddles and relaxed 200 poses of the adsorbed gas. 7 of the lowest paths were then tried in DFT. The record gives one that runs downhill from the gas if there is one, and otherwise the lowest, preferring those without side reactions. Each saddle has a negative curvature in DFT, and was followed down on both sides. A lower path, or another reaction altogether, may exist. Any barrier between the gas and the path's start wasn't searched for in DFT.", "clusters": "A value “on a cluster” is the slab's in HSE06-D3(BJ), plus the named method's less HSE06-D3(BJ)'s on C5H26N2O5Si2Zr, which is cut from each structure around the reacting atoms, with H on its 8 cut bonds. A gas is its own cluster. Those runs are PySCF's, all-electron and scalar-relativistic (X2C), with density fitting and no counterpoise correction. The functionals are in x2c-TZVPPall with added diffuse functions, and the VV10 and rVV10 terms are evaluated on densities that were converged without them. Whatever the cluster leaves out, such as most of a molecule's binding by dispersion, stays the hybrid's. As a test of the cut, the change from r²SCAN+rVV10 to HSE06-D3(BJ) in the barrier differs by 0.01 eV between cluster and slab, or 5% of that value. In six other cases, ωB97M-V's values on a cluster lay a mean 0.07 eV (6%) from its values on the whole slab in our DFT code, mostly binding more, and 0.19 eV (25%) for one adsorption.", "zero_point_terms": "They are harmonic, from the vibrations of 19 atoms at and around the reacting bonds, with all the others held. Each is for r²SCAN+rVV10's own states, and needn't suit a method whose value is between others. None is given for a value whose free molecule isn't wholly among those atoms. DFT's are from central differences of 0.03 Å, which soften the turning of an X–H, so that a free H₂'s or HF's reads up to about 200i cm⁻¹. "}, "known_errors": ["This sort of step missed our check against measurements. Against 4 measured apparent activation energies, of silanes with silica's OH and of water with Al–CH₃, with zero-point terms added, r²SCAN+rVV10 was off by 0.27 eV on average (31% of their mean size), and too low in 2. On the same structures the error was 0.26 eV (30%) in HSE06-D3(BJ), 0.28 eV (33%) in rev-vdW-DF2, 0.48 eV (56%) in RPBE. Of 5 differences over 0.3 eV between those cases, r²SCAN+rVV10 had the right sign in 3, and was off by 0.45 eV (55%) on average. One reference was measured in supercritical CO₂, and one is our slope through two measured rates. No barrier of a metal precursor, or on a nitride, was checked. As a rough test of energies, one molecule's ligand exchanges in r²SCAN+rVV10 released this share of a whole cycle's measured heat, which includes the film's condensation: 72% for Al₂O₃. These checks, and any counts of repeated searches, are from calculations in our DFT code, another code. On our DFT code's structures for 81 cases, VASP's barriers and energies differed from that code's by a mean 0.016 eV in r²SCAN+rVV10 (1.4% of their mean size), by 0.009 eV or less in HSE06-D3(BJ) and RPBE (under 1%), and by 0.031 eV in rev-vdW-DF2 (3%). In the 38 quickest of 64 cases that were repeated whole, r²SCAN+rVV10's values differed by a median 0.013 eV (1%). But three of those searches ended with another path or site, and had values up to fourfold, or 1.5 eV, apart.", "In 97 random steps of this kind, searched with one potential, a second search with twice the tries found a path more than 0.1 eV lower, or one with no barrier, in 16, where barriers averaged 0.9 eV. Three slower ones hadn't ended, and neither search can find a mechanism that wasn't among its routes.", "In our DFT code, a finer k-mesh moved barriers and reaction energies by under 0.01 eV on average (under 1%), and by 0.17 eV at most.", "Energies are electronic ones, extrapolated to no smearing, with no zero-point, thermal or entropy terms and no spin–orbit coupling. They hold for this slab and coverage, and the slab's size wasn't varied for this case."], "reacting_bonds": {"site_and_mechanism": "at the grafted Zr, with the molecule's proton passed on by an OH bonded to one Si and one Zr", "bonds_to_form": ["Zr111–O139", "H140–O104", "H137–N126"], "bonds_to_break": ["O139–H140", "O104–H137"], "bonds_free_to_break_or_stay": ["Zr111–N126"]}, "outcome": "One saddle was found on the path. The path's largest rise is from the path's end to the products apart.", "values": [{"quantity": "barrier", "definition": "The energy of the saddle less that of the adsorbed complex. The path itself starts 0.20 eV above the latter, and no barrier between those two was calculated.", "eV": {"r²SCAN+rVV10": 0.29, "HSE06-D3(BJ)": 0.39, "rev-vdW-DF2": 0.34, "RPBE": 0.67, "ωB97M-V on a cluster": 0.39}, "agreement": "The slab's 3 methods with dispersion span 0.10 eV, or 34% of r²SCAN+rVV10's value.", "zero_point_term_to_add_eV": {"r²SCAN+rVV10": -0.07}}, {"quantity": "saddle's energy from the gas", "definition": "The energy of the saddle less that of the reactants apart. It's negative where the saddle lies below the gas's level.", "eV": {"r²SCAN+rVV10": -0.57, "HSE06-D3(BJ)": -0.45, "rev-vdW-DF2": -0.47, "RPBE": 0.24, "ωB97M-V on a cluster": -0.42}, "agreement": "The slab's 3 methods with dispersion agree on the sign, and span 0.12 eV, or 21% of r²SCAN+rVV10's value. RPBE, without dispersion, has the opposite sign to r²SCAN+rVV10.", "zero_point_term_to_add_eV": {"r²SCAN+rVV10": 0.04}}, {"quantity": "reverse barrier", "definition": "The energy of the saddle less that of the path's end.", "eV": {"r²SCAN+rVV10": 1.02, "HSE06-D3(BJ)": 1.09, "rev-vdW-DF2": 0.99, "RPBE": 1.39, "ωB97M-V on a cluster": 1.21}, "agreement": "The slab's 3 methods with dispersion span 0.10 eV, or 10% of r²SCAN+rVV10's value.", "zero_point_term_to_add_eV": {"r²SCAN+rVV10": -0.14}}, {"quantity": "largest rise", "definition": "Each method's own largest rise from one state to a later one, between the reactants and the products, among the states that it calculated. In r²SCAN+rVV10 it's from the path's end to the products apart.", "eV": {"r²SCAN+rVV10": 0.95, "HSE06-D3(BJ)": 0.89, "rev-vdW-DF2": 0.86, "RPBE": 0.67, "ωB97M-V on a cluster": 0.87}, "agreement": "The slab's 3 methods with dispersion span 0.09 eV, or 9% of r²SCAN+rVV10's value."}, {"quantity": "adsorption energy", "definition": "The energy of the adsorbed complex less that of the reactants apart. It's negative where the gas binds, before it reacts. Only places near the reacting sites were searched.", "eV": {"r²SCAN+rVV10": -0.86, "HSE06-D3(BJ)": -0.84, "rev-vdW-DF2": -0.81, "RPBE": -0.43, "ωB97M-V on a cluster": -0.81}, "agreement": "The slab's 3 methods with dispersion agree on the sign, and span 0.05 eV, or 6% of r²SCAN+rVV10's value. RPBE, without dispersion, has the same sign as r²SCAN+rVV10.", "zero_point_term_to_add_eV": {"r²SCAN+rVV10": 0.11}}, {"quantity": "reaction energy", "definition": "The energy of the products apart less that of the reactants apart. It's negative where the step releases energy. The surface after was relaxed from this path's end, and may not be in its lowest form.", "eV": {"r²SCAN+rVV10": -0.64, "HSE06-D3(BJ)": -0.66, "rev-vdW-DF2": -0.6, "RPBE": -1.1, "ωB97M-V on a cluster": -0.76}, "agreement": "The slab's 3 methods with dispersion agree on the sign, and span 0.06 eV, or 9% of r²SCAN+rVV10's value. RPBE, without dispersion, has the same sign as r²SCAN+rVV10."}, {"quantity": "reaction energy before anything leaves", "definition": "The energy of the path's end less that of the reactants apart.", "eV": {"r²SCAN+rVV10": -1.59, "HSE06-D3(BJ)": -1.55, "rev-vdW-DF2": -1.46, "RPBE": -1.15, "ωB97M-V on a cluster": -1.63}, "agreement": "The slab's 3 methods with dispersion agree on the sign, and span 0.13 eV, or 8% of r²SCAN+rVV10's value. RPBE, without dispersion, has the same sign as r²SCAN+rVV10.", "zero_point_term_to_add_eV": {"r²SCAN+rVV10": 0.19}}, {"quantity": "desorption energy of what leaves", "definition": "The energy of the products apart less that of the path's end. It includes the surface's relaxation afterwards, and no barrier to it was searched for.", "eV": {"r²SCAN+rVV10": 0.95, "HSE06-D3(BJ)": 0.89, "rev-vdW-DF2": 0.86, "RPBE": 0.06, "ωB97M-V on a cluster": 0.87}, "agreement": "The slab's 3 methods with dispersion agree on the sign, and span 0.09 eV, or 9% of r²SCAN+rVV10's value. RPBE, without dispersion, has the same sign as r²SCAN+rVV10."}], "rate_constants": {"about": "log₁₀ of rates in s⁻¹ over one saddle at one site, by harmonic transition-state theory. Each takes its method's energies, and r²SCAN+rVV10's quantum vibrations of the atoms that the zero-point terms cover, with those under 50 cm⁻¹ raised to that. The spread is that of the methods with dispersion. It isn't the whole error, since tunnelling, other paths, anharmonic motion and the other atoms' entropy are left out. None is given where a barrier is too low for the theory, or from a molecule that the method binds by under 3kT. They haven't been checked against measurements, and aren't rates of growth or etching.", "tables": [{"of": "From the gas over the saddle. It's for a free site and an ideal gas at 1 Torr, and holds while adsorbed molecules mostly desorb again. None is given where they would mostly fill the site.", "rates": [{"celsius": 300, "log10_per_second": {"r²SCAN+rVV10": null, "HSE06-D3(BJ)": null, "rev-vdW-DF2": null, "RPBE": -1.0, "ωB97M-V on a cluster": 4.8}}, {"celsius": 400, "log10_per_second": {"r²SCAN+rVV10": null, "HSE06-D3(BJ)": 4.5, "rev-vdW-DF2": 4.6, "RPBE": -0.7, "ωB97M-V on a cluster": 4.3}}]}, {"of": "From the adsorbed complex over the saddle. The molecule can desorb instead, so this doesn't rank gases by how readily they react. Another stretch of the step rises by more than this barrier, so the whole step can be slower.", "rates": [{"celsius": 100, "log10_per_second": {"r²SCAN+rVV10": 9.1, "HSE06-D3(BJ)": 7.8, "rev-vdW-DF2": 8.5, "RPBE": 4.0, "ωB97M-V on a cluster": 7.8}, "spread_in_decades": 1.3}, {"celsius": 200, "log10_per_second": {"r²SCAN+rVV10": 9.7, "HSE06-D3(BJ)": 8.6, "rev-vdW-DF2": 9.2, "RPBE": 5.6, "ωB97M-V on a cluster": 8.7}, "spread_in_decades": 1.1}, {"celsius": 300, "log10_per_second": {"r²SCAN+rVV10": 10.0, "HSE06-D3(BJ)": 9.2, "rev-vdW-DF2": 9.6, "RPBE": 6.7, "ωB97M-V on a cluster": 9.2}, "spread_in_decades": 0.8}, {"celsius": 400, "log10_per_second": {"r²SCAN+rVV10": 10.3, "HSE06-D3(BJ)": 9.5, "rev-vdW-DF2": 9.9, "RPBE": 7.4, "ωB97M-V on a cluster": 9.6}, "spread_in_decades": 0.8}]}, {"of": "Backwards from the path's end over the saddle. The molecule can desorb instead, so this doesn't rank gases by how readily they react.", "rates": [{"celsius": 100, "log10_per_second": {"r²SCAN+rVV10": 0.5, "HSE06-D3(BJ)": -0.5, "rev-vdW-DF2": 0.9, "RPBE": null, "ωB97M-V on a cluster": -2.1}, "spread_in_decades": 3.0}, {"celsius": 200, "log10_per_second": {"r²SCAN+rVV10": 3.0, "HSE06-D3(BJ)": 2.2, "rev-vdW-DF2": 3.3, "RPBE": null, "ωB97M-V on a cluster": 1.0}, "spread_in_decades": 2.3}, {"celsius": 300, "log10_per_second": {"r²SCAN+rVV10": 4.7, "HSE06-D3(BJ)": 4.0, "rev-vdW-DF2": 4.9, "RPBE": null, "ωB97M-V on a cluster": 3.0}, "spread_in_decades": 1.9}, {"celsius": 400, "log10_per_second": {"r²SCAN+rVV10": 5.8, "HSE06-D3(BJ)": 5.3, "rev-vdW-DF2": 6.0, "RPBE": null, "ωB97M-V on a cluster": 4.4}, "spread_in_decades": 1.6}]}]}, "notes": ["A separate search over sites and conformers found no product of this equation alone that lies more than 0.05 eV below this path's.", "HSE06-D3(BJ)'s exact exchange is on VASP's coarser grid (PRECFOCK = Fast). "], "states": {"about": "All of these are r²SCAN+rVV10's, unless a key names another method. An atom's number is its place in the cell, and a bonded neighbour is any atom within about 1.3 times the sum of the covalent radii, which at a saddle can be a mere contact. Energies count from the surface before the step, with any arriving gas far away. An imaginary wavenumber is from DFT's curvature along a direction that the optimiser's model gave, so its size is roughly a lower limit. Stiff vibrations are the harmonic ones above 1300 cm⁻¹, of the atoms around the reacting bonds alone. A slab's gap and edges are those of the whole thin slab at its k-points, surface states and underside included, so they aren't the material's own. Where a molecule has no bound empty level, its LUMO is a state of its box. The dipole is the whole cell's, and is positive where its positive end is on top. Bader's charges are from VASP's smooth valence density, in basins that critic2 found, and in tests lay up to 0.23 e from those of our DFT code (about 6% of Si's, and 10% of H's). ", "in_order": [{"state": "the surface before the step", "is": "a minimum", "lengths_Å": {"H137–N126": 2.6, "O104–H137": 0.97, "Zr111–N126": 2.05}, "bonded_neighbours_Å": {"O104": "H137 0.97, Si81 1.65, Zr111 2.59", "Zr111": "O98 2.00, O136 2.04, O104 2.59, N114 2.03, N126 2.05", "N126": "C127 1.45, C125 1.45, Zr111 2.05", "H137": "O104 0.97"}, "bader_charges_e": {"O104": -1.5, "Zr111": 2.49, "N126": -1.3, "H137": 0.69}, "gap_eV": {"r²SCAN+rVV10": 3.71, "HSE06-D3(BJ)": 4.51}, "band_edges_from_the_vacuum_eV": {"r²SCAN+rVV10": {"highest_filled": -5.06, "lowest_empty": -1.35}, "HSE06-D3(BJ)": {"highest_filled": -5.69, "lowest_empty": -1.18}}, "dipole_e_Å": 0.19}, {"state": "the arriving gas", "is": "a molecule of H₂O", "lengths_Å": {"O139–H140": 0.96}, "stiff_vibrations_per_cm": [1629, 3778, 3882], "bonded_neighbours_Å": {"O139": "H140 0.96, H141 0.96", "H140": "O139 0.96"}, "bader_charges_e": {"O139": -1.25, "H140": 0.62}, "homo_lumo_gap_eV": {"r²SCAN+rVV10": 7.19, "HSE06-D3(BJ)": 7.95}}, {"state": "the adsorbed complex", "is": "a minimum off the path, the lowest that was found with the gas whole, which may lie at another site", "energy_eV": -0.86, "lengths_Å": {"O139–H140": 0.99, "H140–O105": 1.67, "O139–H103": 1.75}, "bonded_neighbours_Å": {"H103": "O100 0.98", "O105": "H108 1.01, Si82 1.62", "O139": "H141 0.96, H140 0.99", "H140": "O139 0.99"}, "bader_charges_e": {"H103": 0.7, "O105": -1.51, "O139": -1.33, "H140": 0.7, "sum over the atoms from the gas": 0.02}, "gap_eV": {"r²SCAN+rVV10": 3.84, "HSE06-D3(BJ)": 4.57}, "dipole_e_Å": 0.46}, {"state": "the path's start", "is": "a minimum", "energy_eV": -0.66, "lengths_Å": {"Zr111–O139": 2.29, "H140–O104": 2.0, "H137–N126": 2.12, "O139–H140": 0.97, "O104–H137": 0.98, "Zr111–N126": 2.12}, "other_bonds_since_the_reactants": "O104–Zr111 parted"}, {"state": "the saddle", "is": "a saddle", "energy_eV": -0.57, "lengths_Å": {"Zr111–O139": 2.25, "H140–O104": 1.79, "H137–N126": 1.44, "O139–H140": 0.99, "O104–H137": 1.13, "Zr111–N126": 2.21}, "angles_deg": {"H140–O139–Zr111": 111, "N126–Zr111–O139": 74, "O139–H140–O104": 153, "H137–O104–H140": 76, "O104–H137–N126": 164, "Zr111–N126–H137": 98}, "imaginary_wavenumber_per_cm": 574, "bonded_neighbours_Å": {"O104": "H137 1.13, Si81 1.60", "Zr111": "O98 1.94, O136 2.10, O139 2.25, N114 2.03, N126 2.21", "N126": "C127 1.47, C125 1.48, Zr111 2.21", "H137": "O104 1.13", "O139": "H140 0.99, H141 0.99, Zr111 2.25", "H140": "O139 0.99"}, "bader_charges_e": {"O104": -1.51, "Zr111": 2.55, "N126": -1.27, "H137": 0.61, "O139": -1.36, "H140": 0.68}, "gap_eV": {"r²SCAN+rVV10": 3.93, "HSE06-D3(BJ)": 4.82}, "dipole_e_Å": 0.65, "other_bonds_since_the_reactants": "O104–Zr111 parted"}, {"state": "the path's end", "is": "a minimum", "energy_eV": -1.59, "lengths_Å": {"Zr111–O139": 2.0, "H140–O104": 0.98, "H137–N126": 1.03, "O139–H140": 1.82, "O104–H137": 2.26, "Zr111–N126": 2.46}, "bonded_neighbours_Å": {"O104": "H140 0.98, Si81 1.62", "Zr111": "O98 1.96, O139 2.00, O136 2.11, N114 2.04, N126 2.46, C113 2.88", "N126": "H137 1.03, C127 1.48, C125 1.48, Zr111 2.46", "H137": "N126 1.03", "O139": "H141 0.97, Zr111 2.00", "H140": "O104 0.98"}, "bader_charges_e": {"O104": -1.48, "Zr111": 2.56, "N126": -1.21, "H137": 0.47, "O139": -1.33, "H140": 0.66}, "gap_eV": {"r²SCAN+rVV10": 4.08, "HSE06-D3(BJ)": 5.11}, "dipole_e_Å": 0.81, "other_bonds_since_the_reactants": "O104–Zr111 parted"}, {"state": "the surface after the step", "is": "a minimum", "lengths_Å": {"Zr111–O139": 1.99, "H140–O104": 0.98, "O139–H140": 1.89}, "stiff_vibrations_per_cm": [3487, 3809, 3843], "bonded_neighbours_Å": {"O104": "H140 0.98, Si81 1.62", "Zr111": "O98 1.96, O139 1.99, O136 2.07, O105 2.50, N114 2.01, C113 2.86", "O139": "H141 0.96, Zr111 1.99", "H140": "O104 0.98"}, "bader_charges_e": {"O104": -1.5, "Zr111": 2.57, "O139": -1.32, "H140": 0.69}, "gap_eV": {"r²SCAN+rVV10": 4.03, "HSE06-D3(BJ)": 4.98}, "band_edges_from_the_vacuum_eV": {"r²SCAN+rVV10": {"highest_filled": -5.45, "lowest_empty": -1.41}, "HSE06-D3(BJ)": {"highest_filled": -6.07, "lowest_empty": -1.09}}, "dipole_e_Å": 0.53, "other_bonds_since_the_reactants": "O105–Zr111 formed, and O104–Zr111 parted"}, {"state": "the leaving gas", "is": "a molecule of C₃H₉N", "lengths_Å": {"H137–N126": 1.02}, "bonded_neighbours_Å": {"N126": "H137 1.02, C127 1.45, C125 1.46", "H137": "N126 1.02"}, "bader_charges_e": {"N126": -1.13, "H137": 0.38}, "homo_lumo_gap_eV": {"r²SCAN+rVV10": 5.1, "HSE06-D3(BJ)": 5.57}}]}, "structures": {"about": "Positions in Å of the reacting groups and the atoms that hold them, with the vacuum along +z. The slab is periodic in its plane, so two bonded atoms may be printed a cell apart. The minima and saddles are r²SCAN+rVV10's.", "the path's start": "Si81 5.09 12.30 12.84; O98 1.21 11.08 13.81; O104 4.96 11.83 14.39; Zr111 1.37 11.59 15.70; C113 -1.17 10.18 16.27; N114 0.14 10.45 16.85; C124 2.58 8.50 15.52; C125 3.40 9.30 16.50; N126 3.15 10.75 16.48; C127 4.05 11.38 17.44; H128 2.89 7.45 15.53; H129 2.73 8.86 14.50; H130 1.51 8.53 15.75; H131 4.47 9.13 16.29; H132 3.24 8.92 17.52; H133 3.93 10.93 18.44; H134 3.86 12.45 17.53; H135 5.10 11.25 17.15; O136 0.02 13.24 15.62; H137 4.30 11.21 14.75; O139 2.83 13.36 15.62; H140 3.71 13.11 15.27; H141 2.48 14.12 15.10", "the saddle": "Si81 5.07 12.29 12.91; O98 1.21 11.08 13.79; O104 4.85 11.85 14.42; Zr111 1.45 11.63 15.63; C113 -0.95 10.13 16.32; N114 0.38 10.42 16.87; C124 2.77 8.56 15.36; C125 3.61 9.35 16.34; N126 3.41 10.81 16.25; C127 4.19 11.43 17.34; H128 3.06 7.51 15.39; H129 2.93 8.92 14.35; H130 1.70 8.62 15.60; H131 4.67 9.14 16.15; H132 3.40 9.03 17.37; H133 3.87 11.04 18.31; H134 4.08 12.51 17.34; H135 5.26 11.20 17.23; O136 0.06 13.21 15.64; H137 4.18 11.26 15.12; O139 2.89 13.36 15.53; H140 3.74 13.08 15.10; H141 2.51 14.14 15.04", "the path's end": "Si81 5.11 12.33 12.84; O98 1.10 10.96 13.89; O104 4.81 11.74 14.31; Zr111 1.27 11.70 15.70; C113 -0.98 10.32 16.83; N114 0.27 10.90 17.29; C124 2.02 8.07 15.46; C125 2.69 8.78 16.61; N126 3.11 10.16 16.25; C127 3.99 10.69 17.31; H128 1.71 7.07 15.76; H129 2.71 7.98 14.62; H130 1.13 8.60 15.11; H131 3.58 8.22 16.92; H132 2.03 8.86 17.47; H133 3.43 10.74 18.25; H134 4.34 11.69 17.05; H135 4.86 10.03 17.46; O136 -0.19 13.20 15.46; H137 3.67 10.11 15.39; O139 2.80 12.98 15.79; H140 4.19 12.28 14.85; H141 2.62 13.85 15.39"}, "run_times": ["search for the lowest product with the learned potential PET-MAD and D3(BJ), 3 runs (141 to 161 atoms): 895 to 1,404 s each on 16 vCPUs (AMD EPYC).", "first guesses at the step's saddles with the learned potential PET-MAD and D3(BJ), 3 runs (141 to 161 atoms): 658 to 891 s each on 16 vCPUs (AMD EPYC, Intel Xeon).", "relaxations with a learned potential, and not DFT, 4 runs (128 to 148 atoms): 35 to 65 s each on one shared H100.", "checks of the proposed structures with the learned potential PET-MAD and D3(BJ), 4 runs (141 to 161 atoms): 88 to 608 s each on 8 vCPUs (AMD EPYC, Intel Xeon).", "search for the step's paths with the learned potential PET-MAD and D3(BJ) (141 atoms): 6,850 s on 16 vCPUs (AMD EPYC).", "searches for saddles and their ends with a learned potential, and not DFT, 3 runs (141 atoms): 21 to 453 s each on one shared H100.", "single points of a molecule or a capped cluster in HSE06-D3(BJ), ωB97M-V, r²SCAN+rVV10, in a triple-zeta basis, in PySCF, 5 runs (28 to 41 atoms): 399 to 626 s each on 16 vCPUs (AMD EPYC, Intel Xeon).", "single points of a molecule or a capped cluster in HSE06-D3(BJ), ωB97M-V, r²SCAN+rVV10, in a triple-zeta basis, in PySCF, 2 runs (3 to 13 atoms): 15 to 49 s each on 8 vCPUs (AMD EPYC, Intel Xeon)."]}